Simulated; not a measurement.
{"formula": "Ti3AlC2", "space_group": "P6_3/mmc", "property": "relaxed structure and ground state", "method": {"name": "optB86b-vdW", "program": "VASP 6.6.1", "in_general": "The crystal is relaxed with density functional theory in VASP, a plane-wave PAW code, using optB86b-vdW, a nonlocal van der Waals functional, with spin. DFT starts from a learned potential's guess (PET-MAD or PET-OMat) where that lies near the starting structure, and from the starting structure too where the guess goes far. A few collinear magnetic orders are tried wherever a moment survives, and the relaxation keeps the starting symmetry unless such an order lowers it. All this is at 0 K, for perfectly ordered crystals, without zero-point energy, spin–orbit coupling or a Hubbard U. VASP gives the energies, forces and stresses, and our own optimiser moves the atoms and the cell, with the stress corrected for the finite cutoff."}, "structure": {"cell": {"a": 3.066, "c": 18.562}, "sites": [["Ti", "2a", 0, 0, 0], ["Ti", "4f", "1/3", "2/3", 0.1271], ["Al", "2b", 0, 0, 0.25], ["C", "4f", "1/3", "2/3", 0.5693]], "relaxed_in": "optB86b-vdW", "starting_structure": "a calculated one from the Materials Project", "before_relaxation": {"space_group": "P6_3/mmc", "cell": {"a": 3.072, "c": 18.624}, "sites": [["Ti", "2a", 0, 0, 0], ["Ti", "4f", "1/3", "2/3", 0.1274], ["Al", "2b", 0, 0, 0.25], ["C", "4f", "1/3", "2/3", 0.5695]]}}, "values": {"volume_Å3_per_atom": 12.6, "density_g_per_cm3": 4.28, "formation_energy_eV_per_atom": -0.849, "band_gap_eV": 0.0, "magnetic_order": "none"}, "notes_on_the_results": {"notes": ["Relaxed Ti₃AlC₂: space group P6_3/mmc, 12 atoms in the primitive cell, 12.60 Å³ per atom, 4.28 g/cm³", "Neighbours: Ti1 has 6 C at 2.19 Å and 12 Ti (6 at 2.95 and 6 at 3.07 Å) [TiC₆ octahedron]. Ti2 has 3 C at 2.07 Å, 3 Al at 2.89 Å and 9 Ti (3 at 2.95 and 6 at 3.07 Å). Al has 6 Ti at 2.89 Å and 6 Al at 3.07 Å [anticuboctahedron]. C has 6 Ti (3 at 2.07 and 3 at 2.19 Å) [CTi₆ octahedron, angles 88 to 96°].", "Formation energy: −0.849 eV per atom, from ω-Ti (space group P6/mmm; optB86b-vdW puts this form 11 meV per atom lower than hcp Ti), fcc Al (space group Fm-3m) and graphite (space group P6_3/mmc).", "Magnetism: no moments. No lower state came from starting with parallel spins.", "Band gap (optB86b-vdW): none, so it is a metal. Its electrons could fill whole bands, but these overlap the next by at least 1.60 eV. The density of states at the Fermi level, averaged over about 0.1 eV, is 0.29 per eV per atom."]}, "run_times": {"this_calculation": ["VASP, optB86b-vdW single point, 4 runs (12 atoms): from 47 s (200 k-points, light settings) to 1.8 min (507 k-points) on 16 vCPUs, summing to 5.1 min.", "The learned potential PET-OMat, finite-difference Hessian to precondition DFT's relaxation (12 atoms): 11 s on 4 vCPUs (AMD EPYC).", "VASP, optB86b-vdW relaxation (12 atoms, 200 k-points, 3 steps): 2.6 min on 16 vCPUs (AMD EPYC).", "VASP, optB86b-vdW single point with band energies (12 atoms, 507 k-points, bands at 90 k-points): 3.2 min on 16 vCPUs (AMD EPYC).", "Together these used 2.9 vCPU-hours."]}}